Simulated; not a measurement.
{"formula": "RbPuF5", "space_group": "P-1", "property": "magnetic ordering temperature, exchange couplings and magnons", "method": {"name": "r²SCAN+U (U = 1 eV on Pu) fit to collinear orders' energies, with a classical Monte Carlo", "program": "The DFT code and UppASD 6.0.2", "known_error": "Our tests had too few crystals with such spins to give its error."}, "notes": ["These values belong to the calculated collinear order, which may well not be the real one, and another order would have others.", "The couplings are from the energies of collinear orders, with the relaxed crystal held. 15 runs were made, in cells of up to 28 atoms. The k-meshes have 24 to 48 points.", "The Curie–Weiss temperature is much rougher than an ordering temperature, and can have the wrong sign where couplings compete.", "With the same couplings, quantum spins S would have mean-field and Curie–Weiss temperatures (S + 1)/S times as large as these classical ones.", "With a U the couplings and magnons may still be too strong. Classical spins order too low, which can hide that in the temperature.", "An element's sites are numbered as they come in the structure.", "The remaining notes are on the crystal's structure and ground state.", "An order of f orbitals can distort a crystal far more here than it really does.", "r²SCAN+U can choose the wrong magnetic order, or give one to a crystal that really has none."], "caution": "Some of these results are doubtful; see the notes after them.", "values": {"curie_temperature_K": null}, "structure": {"cell": {"a": 3.956, "b": 7.04, "c": 8.691, "alpha": 84.28, "beta": 89.63, "gamma": 76.9}, "sites": [["Rb", "2i", 0.302, 0.4843, 0.2453], ["Pu", "1a", 0, 0, 0], ["Pu", "1b", 0, 0, 0.5], ["F", "2i", 0.0405, 0.8929, 0.2577], ["F", "2i", 0.1154, 0.7195, 0.9069], ["F", "2i", 0.1343, 0.6852, 0.5409], ["F", "2i", 0.4355, 0.1626, 0.9291], ["F", "2i", 0.462, 0.0901, 0.3729]], "relaxed_in": "r²SCAN+U (U = 1 eV on Pu)", "starting_structure": "a calculated one from the Alexandria database"}, "ground_state": {"method": "r²SCAN+U", "program": "dft", "energy_above_hull_meV_per_atom": 16, "magnetic_order": "ferromagnetic", "kind_of_order_is_decided_in_this_method": false}, "notes_on_the_results": {"notes": ["Because of the f moments of Pu, none of the figures below is given as a value.", "They are fitted to E = −Σ J e·e over pairs of unit vectors, so a positive J favours parallel spins. There are 7 couplings, out to 7.3 Å, which take in those of longer bonds. Of the couplings, 3 are too small to tell from none, and taken as none. The fit has no separate term for 2 bonds within that reach, the shortest at 5.90 Å, so their couplings are either missing or taken in by others. The fit misses the energies by 0.01 meV per spin, where those energies span 2.9 meV per spin. The spins are Pu2 4.0 and Pu1 4.0 μB, by the orders' net moments. Spin–orbit coupling is left out, and the functional describes the f moments of Pu badly, so what follows may be far from the truth.", "The chief couplings in meV, each with the first atom's number of such neighbours: Pu2–Pu2 +0.80 (2 at 3.96 Å); Pu1–Pu1 +0.62 (2 at 3.96 Å); Pu2–Pu1 +0.75 (2 at 4.35 Å), +0.01 (2 at 5.86 Å).", "All of one atom's couplings add up to: Pu2 +3.12, Pu1 +2.77 meV.", "In the model this order is stable against every small turn, so no spiral, canting or other order lies lower.", "In a classical Monte Carlo (UppASD) it orders at 4.7 K, against 11 K in mean field. In one direction its order has next to no stiffness, since its layers or chains are hardly coupled or since couplings cancel, and a lone layer or chain of such spins never quite orders. So the Monte Carlo's figure is only an estimate: the temperature at which the order spreads across the finite sample that was simulated, or across one of its layers. Whether and where the real crystal orders would depend on its anisotropy and on quantum fluctuations, which are left out. The Curie–Weiss temperature is +11 K for these classical spins.", "Magnons, by UppASD's linear spin-wave theory without anisotropy: their band is 2.9 meV wide, and some spins twist almost freely, at least in one direction, so no stiffness is given for the long waves.", "The remaining notes are on the crystal's structure and ground state.", "The crystal's relaxation began in space group C2/c with 14 atoms in the primitive cell, and didn't keep that symmetry.", "The ground state's moments on plutonium are the spins alone, without the orbital moments that spin–orbit coupling brings. The real moments on plutonium, and their order, may be quite different, or they may vanish.", "The magnetic order is undecided, since the lowest states are too close to rank with confidence.", "The magnetic order is in doubt, since the runs that ranked the orders may have filled the orbitals differently."]}, "run_times": {"this_property": ["r²SCAN+U single point, 15 runs (spin-polarised): from 30 s (14 atoms, 48 k-points) to 85 s (28 atoms, 24 k-points) on 16 vCPUs (Intel Xeon), summing to 13 min.", "UppASD, classical Heisenberg Monte Carlo temperature scan with the model's ground state and spin waves (2 spins and 6 couplings per cell, supercells of some thousands of spins): 27 s on 16 vCPUs (AMD EPYC).", "Together these used 3.7 vCPU-hours."]}}